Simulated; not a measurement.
{"formula": "LiBrO3", "space_group": "P2_1", "property": "orbital make-up of the electronic states", "method": {"name": "r²SCAN+rVV10, with Löwdin's projections of the states", "program": "our DFT code", "known_error": "In our tests on 61 crystals, our DFT code and VASP agreed within 0.05 eV on a centre and 1 point on a share nine times in ten, but another choice of orbitals often changes a share by 10 to 60% of itself, and typically moves a centre by 0.1 eV, or by 0.3 for an early metal's d and 0.7 for a metal's p."}, "notes": ["Our DFT code projects the states on free atoms' orbitals, made orthogonal by Löwdin's method, and our own script averages over energy, so counts and shares are approximate.", "A shell's centre is the mean energy of the middle 80% of its filled states, over all its element's atoms, and its marks are the means around their 10% and 90% points. Its count includes its share of the bonds, so a formally empty shell has one too.", "What a shell has below the lowest energy that is counted, as in the 2s bands of N, O and F, is left out, so its count can be short.", "Energies are from the valence-band top, and states are counted down to −12 eV. A shell may have gaps between its marks, so its centre is a mean and needn't be a level. Weight in a distant band can pull a mark far out, and the centre too.", "The shares of the highest filled and the lowest empty state are means over any states that are degenerate with them. Those within 0.3 eV can differ, since a flatter band nearby can outweigh that state.", "The rest of the states lies in shells that aren't named, such as most elements' outer s, or in no orbital, as between the atoms. Most metals' empty p shells aren't projected on, so their neighbours' counts and shares take in part of that weight.", "These states are calculated without spin–orbit coupling, which would split Br 4p.", "The remaining notes are on the crystal's structure and ground state.", "The gap in r²SCAN+rVV10 is typically 20 to 30% too narrow, by our tests."], "caution": "The crystal's structure or ground state is in some doubt; see the notes after the results.", "values": {"filled_shells": {"Br 4p": {"electrons_per_atom": 2.5, "centre_eV": -5.79, "lower_mark_eV": -7.2, "upper_mark_eV": -3.4}, "O 2p": {"electrons_per_atom": 4.8, "centre_eV": -2.01, "lower_mark_eV": -6.0, "upper_mark_eV": -0.4}}, "shares_within_0.3_eV_of_the_valence_band_top_percent": {"O 2p": 89, "Br 4p": 4, "the rest": 7}, "shares_within_0.3_eV_of_the_conduction_band_bottom_percent": {"Br 4p": 46, "O 2p": 37, "the rest": 18}, "shares_of_the_highest_filled_state_percent": {"O 2p": 86, "Br 4p": 5, "the rest": 9}, "shares_of_the_lowest_empty_state_percent": {"Br 4p": 46, "O 2p": 36, "the rest": 18}}, "structure": {"cell": {"a": 5.45, "b": 4.971, "c": 5.491, "beta": 96.87}, "sites": [["Li", "2a", 0.1876, 0, 0.5018], ["Br", "2a", 0.2526, 0.5041, 0.153], ["O", "2a", 0.1043, 0.6483, 0.3698], ["O", "2a", 0.1955, 0.1819, 0.1929], ["O", "2a", 0.4536, 0.0556, 0.7534]], "relaxed_in": "r²SCAN+rVV10", "starting_structure": "a calculated one from the Alexandria database"}, "ground_state": {"method": "r²SCAN+rVV10", "program": "our DFT code", "energy_above_hull_meV_per_atom": 92, "magnetic_order": "none"}, "notes_on_the_results": {"notes": ["The remaining notes are on the crystal's structure and ground state.", "Another structure of this formula, one built by analogy with a form of LiIO₃, in space group P6_3, lies 33 meV per atom below the crystal."]}, "run_times": {"this_property": ["Our DFT code, r²SCAN+rVV10 single point with density of states (10 atoms, 5×5×5 k-mesh, 1,100-point k-mesh for the density of states): 34 s on 16 vCPUs (Intel Xeon)."]}}